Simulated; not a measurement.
{"formula": "Au2AlSn2", "space_group": "Cmc2_1", "property": "plasma frequency and Fermi velocity", "method": {"name": "r²SCAN", "program": "The DFT code and BoltzTraP2 26.3.1", "known_error": "In our tests on 28 metals, its plasma frequencies missed the measured ones by 13% in the median and were mostly too high, most of all in the magnets Fe and FeSn, at 1.7 and 2.6 times the measured."}, "notes": ["BoltzTraP2 interpolated the bands from 972 irreducible k-points. The sums over the Fermi surface are at 300 K, without spin–orbit coupling. The plasma frequency is Drude's, unscreened. All electrons are taken to have one mean free path λ, which isn't calculated. Correlations that make electrons heavier are left out."], "structure": {"cell": {"a": 4.297, "b": 13.092, "c": 8.512}, "sites": [["Au", "4a", 0, 0.0537, 0], ["Au", "4a", 0, 0.2561, 0.0965], ["Al", "4a", 0, 0.3576, 0.6101], ["Sn", "4a", 0, 0.1228, 0.6909], ["Sn", "4a", 0, 0.4334, 0.916]], "relaxed_in": "r²SCAN", "starting_structure": "a calculated one from the Alexandria database"}, "values": {"plasma_frequency_eV": 3.75, "rms_fermi_velocity_1e5_m_per_s": 7.13, "resistivity_times_mean_free_path_1e-16_ohm_m2": 26.1, "lowest_plasma_frequency_eV": 2.48, "highest_plasma_frequency_eV": 5.01, "resistivity_times_mean_free_path_along_best_axis_1e-16_ohm_m2": 15.3, "resistivity_times_mean_free_path_along_worst_axis_1e-16_ohm_m2": 53.8}, "ground_state": {"method": "r²SCAN", "program": "dft", "energy_above_hull_meV_per_atom": 83, "magnetic_order": "none"}, "notes_on_the_results": {"notes": ["The plasma frequency is 5.01 eV along a, 3.30 along b and 2.48 along c, with a root mean square of 3.75. On their own k-mesh, these sums have 0.25 states per eV and atom at the Fermi level.", "The resistivity times λ is 15.3 × 10⁻¹⁶ Ω m² along a, 32.5 along b and 53.8 along c, with a harmonic mean of 26.1."]}, "run_times": {"this_property": ["r²SCAN single point with band energies, 7 runs (10 atoms, 216 k-points): from 16 s (bands at 68 k-points) to 82 s (bands at 972 k-points) on 16 vCPUs (Intel Xeon), summing to 4.2 min.", "BoltzTraP2, band interpolation and Boltzmann transport, 4 runs (10 atoms, 6 bands): from 4 s (68 irreducible k-points) to 9 s (972 irreducible k-points) on 4 vCPUs (AMD EPYC), summing to 21 s.", "Together these used 68 vCPU-minutes."]}}